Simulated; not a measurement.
{"formula": "CoNiAs6", "space_group": "C2/m", "property": "band gap", "method": {"name": "HSE06, without phonons or spin–orbit coupling", "program": "dft", "known_error": "In our tests HSE06 closed several narrow gaps, of up to 0.3 eV, and an optical one of 0.75 eV. A zero can also be false where the real crystal has a lower symmetry."}, "notes": ["The remaining notes are on the crystal's structure and ground state.", "r²SCAN puts the magnetic metals Cr, Fe and Co too low in energy beside many of their compounds, so one that has been made can seem unstable, most of all where that element is among its competing phases."], "structure": {"cell": {"a": 11.658, "b": 8.264, "c": 8.266, "beta": 134.81}, "sites": [["Co", "4e", 0.25, 0.25, 0], ["Ni", "4f", 0.25, 0.25, 0.5], ["As", "4i", 0.1533, 0, 0.3038], ["As", "4i", 0.1583, 0, 0.0082], ["As", "8j", 0.0028, 0.3498, 0.847], ["As", "8j", 0.1504, 0.156, 0.6534]], "relaxed_in": "r²SCAN", "starting_structure": "a calculated one from the Alexandria database"}, "values": {"band_gap_eV": 0.0}, "ground_state": {"method": "r²SCAN", "program": "dft", "energy_above_hull_meV_per_atom": 22, "band_gap_eV": 0.0, "magnetic_order": "none"}, "run_times": {"this_property": ["HSE06 single point with band energies (16 atoms, 60 k-points, bands at 11 k-points): 1.9 min on 16 vCPUs (Intel Xeon)."]}}